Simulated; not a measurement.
{"formula": "Nb2Mo8Mn", "space_group": "C2/m", "property": "plasma frequency and Fermi velocity", "method": {"name": "r²SCAN", "program": "The DFT code and BoltzTraP2 26.3.1", "known_error": "In our tests on 28 metals, its plasma frequencies missed the measured ones by 13% in the median and were mostly too high, most of all in the magnets Fe and FeSn, at 1.7 and 2.6 times the measured."}, "notes": ["The sums over the Fermi surface are at 300 K, without spin–orbit coupling. The plasma frequency is Drude's, unscreened. All electrons are taken to have one mean free path λ, which isn't calculated. Correlations that make electrons heavier are left out.", "These are the figures of the magnetic order that is given, and can change much with that order.", "The remaining notes are on the crystal's structure and ground state.", "r²SCAN can give a metal moments that are too large, or that the real one lacks, and can choose the wrong order."], "caution": "Some of these results are doubtful; see the notes after them.", "values": {"plasma_frequency_eV": 4.22, "rms_fermi_velocity_1e5_m_per_s": 4.03, "resistivity_times_mean_free_path_1e-16_ohm_m2": 12.4, "lowest_plasma_frequency_eV": 3.76, "highest_plasma_frequency_eV": 4.91, "resistivity_times_mean_free_path_along_best_axis_1e-16_ohm_m2": 9.48, "resistivity_times_mean_free_path_along_worst_axis_1e-16_ohm_m2": 15.3}, "structure": {"cell": {"a": 16.107, "b": 3.175, "c": 7.057, "beta": 105.44}, "sites": [["Nb", "4i", 0.2747, 0, 0.3603], ["Mo", "4i", 0.0878, 0, 0.4449], ["Mo", "4i", 0.178, 0, 0.9097], ["Mo", "4i", 0.3651, 0, 0.8237], ["Mo", "4i", 0.4559, 0, 0.275], ["Mn", "2a", 0, 0, 0]], "relaxed_in": "r²SCAN", "starting_structure": "a calculated one from the Alexandria database"}, "ground_state": {"method": "r²SCAN", "program": "dft", "energy_above_hull_meV_per_atom": 66, "magnetic_order": "antiferromagnetic", "kind_of_order_is_decided_in_this_method": false}, "notes_on_the_results": {"notes": ["The plasma frequency is 4.91 eV along b, 3.88 at 27° from the normal to the ab plane and 3.76 at 6° from [10−1], with a root mean square of 4.22. On their own k-mesh, these sums have 0.66 states per eV and atom at the Fermi level.", "The resistivity times λ is 9.48 × 10⁻¹⁶ Ω m² along b, 14.0 at 4° from the normal to the ab plane and 15.3 at 4° from a, with a harmonic mean of 12.4.", "A check of the slopes at some points suggests that the interpolation makes the plasma frequency about 3% too low.", "The remaining notes are on the crystal's structure and ground state.", "The magnetic order is undecided, since the lowest states are too close to rank with confidence."]}, "run_times": {"this_property": ["r²SCAN single point with band energies, 63 runs (22 atoms, 280 k-points, spin-polarised): from 72 s (bands at 65 k-points) to 4.7 min (bands at 301 k-points) on 16 vCPUs, summing to 2.4 h.", "BoltzTraP2, band interpolation and Boltzmann transport, 4 runs (22 atoms, 32 bands): from 4 s (65 irreducible k-points) to 13 s (1,243 irreducible k-points) on 4 vCPUs (AMD EPYC), summing to 28 s.", "BoltzTraP2, band interpolation and Boltzmann transport, 2 runs (22 atoms, 32 bands): 38 s (3,442 irreducible k-points) and 5.1 min (9,639 irreducible k-points) on 32 vCPUs.", "Together these used 41 vCPU-hours."]}}